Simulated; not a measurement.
{"what": "Modifying a surface, as before an etch: added Cl, on bare HfN(100)", "coverage": "8 Cl atoms in the cell, which is 9.8 per nm², or 1 for each (1×1) cell of the unreconstructed face", "series": "The coverage changes, through 1, 2, 4, 6, 8, 12 and 16 in the cell.", "method": "Plane-wave PAW DFT in our DFT code, with a smooth cutoff centred on 570 eV, a shifted 4×4 mesh, a dipole correction, and Gaussian smearing of 0.2 eV, extrapolated to zero. Slabs and gases were relaxed in r²SCAN+rVV10. RPBE and rev-vdW-DF2 are single points on the r²SCAN+rVV10 structures and lattice, and of those only rev-vdW-DF2 has dispersion. The cell keeps the untreated lattice, so a modified layer can be strained. Energies have no zero-point, thermal or spin–orbit terms, and none is a barrier. Each slab's energy had a search for lower electronic states, spin-polarised ones included. Each gas is the lowest of a few shapes, in each functional's own lowest spin, which needn't be the measured ground state.", "starting_surface": "Hf₃₂N₃₂, over 81.5 Å². The slab was cut from the bulk crystal, with 4 atomic layers. The lowest 2 are held at the bulk's places.", "search": "Basin hopping with short anneals, on the learned potentials PET-MAD-XS and PET-MAD-S (1.6), which have no spin, tried 15,103 structures, with the added atoms on the surface, in its bonds and beneath it. The lowest structures on like materials and with other added elements were also tried here, first on a learned potential. The surface's own atoms could move, but none was added or lost. A structure didn't count if a molecule had come off, if two like added atoms had bonded, if one lay among the held atoms, or if it stood over 6 Å above the starting top. DFT calculated 16 of them and relaxed 3, with PET-MAD-S choosing the optimiser's steps. DFT ranked them without spin, apart from the few that had a search for lower states, and then tried 10 of the others again with spin. The lowest in this cell needn't be the real surface's form, nor one that it can reach.", "known_errors": "This surface's values haven't been checked against measurements. On elemental metals, r²SCAN+rVV10 overbound 14 measured adatoms by a mean 12% of their bonds (0.41 eV), and RPBE erred by 5%. Against nine measured enthalpies of reactions among main-group gases, the bare electronic energies were off by a mean 2% (0.16 eV) in r²SCAN+rVV10, 8% in RPBE, 5% in rev-vdW-DF2 and 2% in HSE06. Against four of tungsten's fluorides, which also lack spin–orbit coupling, r²SCAN+rVV10 overbound by a mean 7% (0.9 eV). Removal energies haven't been checked against measurements, and aren't etch rates. They can jump by several eV between coverages, with how well the hole heals. Of about 1,600 whose remaining atoms another calculation also reached, a fifth were over 10% lower with the rest in its lowest known form. RPBE's removal energies can be far below the others'. In one test each on Si, TiN and HfO₂, relaxing the slabs in RPBE at its own volume raised them by 1, 5 and 19% (up to 0.65 eV), which closed under a fifth of that difference. A second search, twice as hard and from another seed, ended over 0.05 eV a cell above or below the first in 3 of 78 plain overlayers, and in 33 of 76 rebuilt layers. Those 33 differed by a median 3% of the mean reaction energy (0.04 eV), and four by over 10%. On the same structures and one k-point, VASP differed from our DFT code by a mean 0.7% in both 173 reaction energies (0.01 eV) and 100 removal energies (0.03 eV).", "doubts": ["Some of these results are doubtful; see the notes after them."], "lowest_structure_in_r²SCAN+rVV10": "The added atoms lie on the surface, and break none of its back bonds.", "reaction_energies_eV (negative is downhill)": [{"reaction": "1/2 Cl₂(g) → Cl(surface)", "mean_from_the_starting_surface": {"r²SCAN+rVV10": -3.25, "RPBE": -2.44, "rev-vdW-DF2": -2.87}, "methods_on_its_sign": "they agree", "mean_from_6_to_8_in_the_cell": {"r²SCAN+rVV10": -2.78, "RPBE": -1.74, "rev-vdW-DF2": -2.44}}, {"reaction": "Cl(g) → Cl(surface)", "mean_from_the_starting_surface": {"r²SCAN+rVV10": -4.56, "RPBE": -3.73, "rev-vdW-DF2": -4.29}, "methods_on_its_sign": "they agree"}, {"reaction": "HCl(g) → Cl(surface) + 1/2 H₂(g)", "mean_from_the_starting_surface": {"r²SCAN+rVV10": -2.29, "RPBE": -1.53, "rev-vdW-DF2": -2.01}, "methods_on_its_sign": "they agree"}], "taking_off_an_atom": {"about": "The energy to take one atom of the surface into the gas, alone or with ligands from within 5 Å. PET-MAD-S ranked up to 12 unlike atoms that have enough within that reach, mostly with only their own and the nearest others, and DFT relaxed what the easiest of those left behind. That had no further search, so each value is an upper bound on its reaction's energy in this cell. A lone atom was taken from a modified site. Bonds and moves are net changes, since a like atom can drop into the hole. Only these products were tried.", "from_this_surface": [{"leaves_as": "HfCl(g)", "its_unpaired_electrons_in_r²SCAN+rVV10": 1, "energy_eV": {"r²SCAN+rVV10": 7.75, "RPBE": 5.53, "rev-vdW-DF2": 7.57}, "methods_on_the_sign": "they agree", "bonds_cut": {"Hf–N": 5}, "its_ligands": "It had 1 of its 1 ligand already.", "atoms_tried": 2, "largest_move_of_the_rest_Å": 0.25, "doubts": ["Some of these results are doubtful; see the notes after them."], "notes_on_the_results": {"doubts": ["It's magnetic in r²SCAN+rVV10 (1.2 μB over all atoms) but hardly or not at all in RPBE, so that may be r²SCAN's known excess of magnetism."]}}, {"leaves_as": "HfCl₄(g)", "its_unpaired_electrons_in_r²SCAN+rVV10": 0, "energy_eV": {"r²SCAN+rVV10": 4.16, "RPBE": 0.57, "rev-vdW-DF2": 3.69}, "methods_on_the_sign": "they agree", "bonds_cut": {"Hf–N": 5, "Hf–Cl": 4}, "net_bonds_gained_by_the_rest": {"Hf–Cl": -1}, "its_ligands": "It had 1 of its 4 ligands, and took 3 from other atoms.", "atoms_tried": 2, "largest_move_of_the_rest_Å": 1.61, "doubts": ["Some of these results are doubtful; see the notes after them."], "notes_on_the_results": {"doubts": ["It's magnetic in r²SCAN+rVV10 (1.0 μB over all atoms) but hardly or not at all in RPBE, so that may be r²SCAN's known excess of magnetism."]}}], "from_the_starting_surface": [{"leaves_as": "Hf(g)", "its_unpaired_electrons_in_r²SCAN+rVV10": 2, "energy_eV": {"r²SCAN+rVV10": 8.68, "RPBE": 7.59, "rev-vdW-DF2": 8.72}, "methods_on_the_sign": "they agree", "bonds_cut": {"Hf–N": 5}, "atoms_tried": 1, "largest_move_of_the_rest_Å": 0.16}]}, "the_modified_layer": {"about": "All in r²SCAN+rVV10, as means over each group. For the surface's own atoms, two numbers are the values before and after the modification. Bonds are judged by distance. A back bond joins two of the starting surface's atoms, other than H and terminal groups, and counts as broken once it's 25% longer or another atom has gone into it. ICOHP (more negative for a stronger covalent bond, and not a bond energy) and the bond order ICOBI come from our DFT code's own, still provisional projection, and compare only between bonds of the same elements. Bader's charges are left out where their basins are in doubt. Löwdin's depend on the projection, and show only trends.", "added_atoms": [{"atoms": "4 Cl, bonded to 2 Hf", "height_over_those_Å": 1.98, "Bader_charge_e": -0.61, "Löwdin_charge_e": -0.17, "Cl–Hf": {"length_Å": 2.545, "ICOHP_eV": -3.57, "ICOBI": 0.57}}, {"atoms": "4 Cl, bonded to 1 Hf", "height_over_those_Å": 2.32, "Bader_charge_e": -0.59, "Löwdin_charge_e": -0.2, "Cl–Hf": {"length_Å": 2.321, "ICOHP_eV": -6.27, "ICOBI": 1.05}}], "lowest_and_highest_added_atom_over_the_starting_top_Å": [2.27, 2.4], "mean_distance_to_the_nearest_like_added_atom_Å": {"Cl": 3.19}, "the_surface's_atoms": [{"atoms": "4 Hf, bonded to 1 Cl of the added atoms", "rise_Å": 0.24, "Bader_charge_e": [2.04, 2.3], "change_of_Löwdin_charge_e": 0.11, "back_bonds_an_atom": {"before": 5.0, "kept": 5.0}, "kept_back_bonds": {"to": "N", "length_Å": [2.238, 2.275], "ICOHP_eV": [-4.08, -3.69], "ICOBI": [0.585, 0.504]}}, {"atoms": "4 Hf, bonded to 2 Cl of the added atoms", "rise_Å": 0.45, "Bader_charge_e": [2.04, 2.35], "change_of_Löwdin_charge_e": 0.22, "back_bonds_an_atom": {"before": 5.0, "kept": 5.0}, "kept_back_bonds": {"to": "N", "length_Å": [2.238, 2.351], "ICOHP_eV": [-4.08, -3.2], "ICOBI": [0.585, 0.461]}}], "broken_back_bonds_in_the_cell": 0, "the_cell's_net_and_summed_absolute_moments_μB": {"after": [1.32, 1.2], "note": "1.2 of that last sum lies on the held atoms at the slab's back, and not in the modified layer."}}, "levels_eV": {"work_function_before_and_after": {"r²SCAN+rVV10": [2.45, 5.68], "RPBE": [2.22, 5.47], "rev-vdW-DF2": [2.84, 5.78]}, "its_change": {"r²SCAN+rVV10": 3.23, "RPBE": 3.25, "rev-vdW-DF2": 2.94}}, "other_structures": {"others_that_r²SCAN+rVV10_relaxed_to_within_0.01_to_0.2_eV_a_cell": 1, "some_with_other_sites_or_bonds (which needn't be the next lowest)": [{"r²SCAN+rVV10_energy_above_this_one_eV_a_cell": 1.58, "added_atoms": "4 Cl bonded to 1 Hf; 4 Cl bonded to 2 Hf. Broken bonds of the surface's own: 5."}]}, "structure": {"about": "Relaxed in r²SCAN+rVV10, in Cartesian Å, and without its 32 deepest atoms.", "cell": [[9.03, 0.0, 0.0], [0.0, 9.03, 0.0], [0.0, 0.0, 26.0]], "added": ["Cl 4.51 9.03 11.24", "Cl 2.26 6.77 11.24", "Cl 0.00 4.51 11.24", "Cl 6.77 2.26 11.24", "Cl 5.64 5.64 11.12", "Cl 7.90 7.90 11.12", "Cl 3.39 3.39 11.12", "Cl 1.13 1.13 11.12"], "others": ["Hf 4.51 4.51 9.13", "Hf 0.00 0.00 9.13", "Hf 2.26 2.26 9.13", "Hf 6.77 6.77 9.13", "Hf 0.00 4.51 8.92", "Hf 2.26 6.77 8.92", "Hf 4.51 0.00 8.92", "Hf 6.77 2.26 8.92", "N 4.50 6.78 8.66", "N 2.25 4.53 8.66", "N 2.27 9.02 8.66", "N 4.53 2.25 8.66", "N 6.78 4.50 8.66", "N 0.01 6.76 8.66", "N 6.76 0.01 8.66", "N 9.02 2.27 8.66", "N 2.26 2.26 6.65", "N 0.00 0.00 6.65", "N 4.51 4.51 6.65", "N 6.77 6.77 6.65", "N 0.00 4.51 6.59", "N 2.26 6.77 6.59", "N 4.51 0.00 6.59", "N 6.77 2.26 6.59", "Hf 6.76 4.53 6.51", "Hf 9.02 6.78 6.51", "Hf 6.78 9.02 6.51", "Hf 0.01 2.25 6.51", "Hf 2.27 4.50 6.51", "Hf 4.53 6.76 6.51", "Hf 2.25 0.01 6.51", "Hf 4.50 2.27 6.51"]}, "notes_on_the_results": {"doubts": ["It's magnetic in r²SCAN+rVV10 (1.2 μB over all atoms) but hardly or not at all in RPBE, so that may be r²SCAN's known excess of magnetism."]}, "run_times": ["r²SCAN+rVV10 relaxation of the starting surface in our DFT code, with other functionals' single points (64 atoms): 7,246 s on 16 vCPUs (Intel Xeon).", "r²SCAN+rVV10 relaxations of a gas in our DFT code, with other functionals' single points, 7 runs (1 to 5 atoms): 29 to 4,116 s each on 8 vCPUs (AMD EPYC, AMD EPYC 9755, Intel Xeon).", "relaxations with the treatment undone, on the learned potential PET-MAD-S (1.6): 19 s on 32 vCPUs (AMD EPYC 9755).", "r²SCAN+rVV10 relaxations of the surfaces that products leave behind, in our DFT code, with other functionals' single points, 2 runs (63 to 67 atoms): 1,274 to 6,006 s each on 32 vCPUs (AMD EPYC, Intel Xeon 6975P-C).", "basin hopping on the learned potentials PET-MAD-XS and PET-MAD-S (1.6), 2 runs (72 atoms): 819 to 1,052 s each on 16 vCPUs (AMD EPYC).", "r²SCAN+rVV10 relaxations of a coverage's candidates in our DFT code, with other functionals' single points, 2 runs (72 atoms): 3,088 to 3,881 s each on 32 vCPUs (AMD EPYC).", "relaxations with a learned potential, and not DFT, 4 runs (72 atoms): 1 s each on one shared H100.", "a look for atoms to remove, on the learned potential PET-MAD-S (1.6): 43 s on 32 vCPUs (AMD EPYC 9755)."]}